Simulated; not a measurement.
{"formula": "K2MnF6", "space_group": "P6_3mc", "property": "electric field gradients and quadrupole couplings", "method": {"name": "r²SCAN+U (U = 1.7 eV on Mn)", "program": "dft", "known_error": "In our tests on 74 crystals, none a known magnet or with a U, 83 quadrupole couplings lay typically 10% from the measured ones, but small ones can be far off, and in four salts with nearly degenerate d orbitals Fe's Mössbauer splittings were mostly 1.6 to 3 times too large."}, "notes": ["The gradients are for atoms at rest. Vzz is the tensor's principal value of largest size. A coupling is the size of eQVzz/h, for the isotope's tabulated quadrupole moment Q (Stone, IAEA, INDC(NDS)-0833, 2021). A site's number counts its element's sites in the structure's order.", "The gradients are those of the magnetic state, whose order, uneven filling of the orbitals or slight distortion can give a site a gradient or an asymmetry that the structure's symmetry forbids. Where it makes a site's atoms differ, the largest is given. An NQR line leaves out the hyperfine field of that order, which would split it.", "The remaining notes are on the crystal's structure and ground state.", "In our tests on five chlorides and bromides, the gap in r²SCAN with a U was up to 1.5 eV too narrow. We have tested no fluoride, whose gap may be several eV too narrow.", "r²SCAN+U can choose the wrong magnetic order, or give one to a crystal that really has none."], "caution": "The crystal's structure or ground state is in some doubt; see the notes after the results.", "values": {"sites": {"K1": {"Vzz_1e21_V_per_m2": 0.46, "asymmetry": 0.0, "isotope": "39K", "quadrupole_coupling_size_MHz": 0.664, "highest_NQR_line_MHz": 0.332}, "K2": {"Vzz_1e21_V_per_m2": -0.131, "asymmetry": 0.0, "isotope": "39K", "quadrupole_coupling_size_MHz": 0.191, "highest_NQR_line_MHz": 0.096}, "Mn": {"Vzz_1e21_V_per_m2": 0.22, "asymmetry": 0.0, "Vzz_axis": "along c", "isotope": "55Mn", "quadrupole_coupling_size_MHz": 1.75, "highest_NQR_line_MHz": 0.524}, "F1": {"Vzz_1e21_V_per_m2": 13.0, "asymmetry": 0.1}, "F2": {"Vzz_1e21_V_per_m2": 12.8, "asymmetry": 0.01}}}, "structure": {"cell": {"a": 5.679, "c": 9.236}, "sites": [["K", "2a", 0, 0, 0], ["K", "2b", "1/3", "2/3", 0.2271], ["Mn", "2b", "1/3", "2/3", 0.8443], ["F", "6c", 0.1794, 0.8206, 0.7362], ["F", "6c", 0.4825, 0.5175, 0.9592]], "relaxed_in": "r²SCAN+U (U = 1.7 eV on Mn)", "starting_structure": "a calculated one from the Materials Project"}, "ground_state": {"method": "r²SCAN+U", "program": "dft", "energy_above_hull_meV_per_atom": 0, "magnetic_order": "ferromagnetic", "kind_of_order_is_decided_in_this_method": false}, "notes_on_the_results": {"notes": ["By Löwdin's projections, Mn's d orbitals hold 4.77 electrons, and dxy + dx²−y² − (dxz + dyz)/2 − dz² is −0.01, with z along the axis of Vzz. These counts move charge from anions to cations, so they compare only between sites with like neighbours, and to about 0.03 electron. A positive imbalance makes Vzz more positive, but uneven p orbitals, which aren't counted, often outweigh it.", "The remaining notes are on the crystal's structure and ground state.", "The magnetic order is undecided, since the lowest states are too close to rank with confidence.", "The gap depends on the order: in r²SCAN+U and on the same k-points, another state, with opposed spins and no net moment, has a gap that is 0.07 eV wider."]}, "run_times": {"this_property": ["r²SCAN+U single point with electric field gradients (18 atoms, 192 k-points, spin-polarised): 74 s on 4 vCPUs (AMD EPYC).", "r²SCAN+U single point (18 atoms, 192 k-points, spin-polarised): 83 s on 4 vCPUs (AMD EPYC).", "Together these used 10 vCPU-minutes."]}}